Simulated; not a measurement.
{"formula": "U6Ni", "space_group": "I4/mcm", "property": "Bader charges", "method": {"name": "r²SCAN, with Bader's analysis of the density", "program": "our DFT code", "known_error": "In our tests on over 100 crystals, our DFT code's and VASP's mean charges of an element differed by 0.01 e in the median, and by about 0.3 e at most, in perchlorates, where our DFT code's match a calculation with all the electrons."}, "notes": ["Sites are numbered by element in the order of the structure's list, and are given only where an element's atoms differ by 0.05 e or more.", "A Bader charge is not an oxidation state: in a salt it's usually smaller, and in an alloy it also counts how the atoms share the space.", "Our own script averages the atoms' charges, and gives any maximum of the density on a bond between two like atoms of a non-metal or metalloid to those atoms.", "Electrons between the atoms, as in an electride, count as an atom's unless the density has a maximum there.", "The values leave out spin–orbit coupling.", "The remaining notes are on the crystal's structure and ground state.", "A partly filled 5f shell has several states in r²SCAN, and a calculation can end in one that is up to 0.1 eV per atom above the lowest, with another gap and another ranking of the magnetic orders. In our tests, r²SCAN's volumes for metals with moments on uranium ran from 4% too small to 7% too large.", "DFT can miss strong correlation in the 5f bands of uranium, so the real states at the Fermi level may be quite different.", "r²SCAN can give a metal moments that are too large, or that the real one lacks, and can choose the wrong order."], "caution": "The crystal's structure or ground state is in some doubt; see the notes after the results.", "values": {"mean_charges_e": {"U": 0.15, "Ni": -0.88}, "charges_of_unlike_sites_e": {"U1": 0.08, "U2": 0.18}, "mean_basin_volumes_Å3": {"U": 20.1, "Ni": 13.6}}, "structure": {"cell": {"a": 10.29, "c": 5.069}, "sites": [["U", "8h", 0.0943, 0.5943, 0], ["U", "16k", 0.1096, 0.2163, 0], ["Ni", "4a", 0, 0, 0.25]], "relaxed_in": "r²SCAN", "starting_structure": "a measured one from the Crystallography Open Database"}, "ground_state": {"method": "r²SCAN", "program": "our DFT code", "energy_above_hull_meV_per_atom": 69, "magnetic_order": "ferromagnetic", "kind_of_order_is_decided_in_this_method": false}, "notes_on_the_results": {"notes": ["The remaining notes are on the crystal's structure and ground state.", "The ground state's moments on uranium are the spins alone, without the orbital moments that spin–orbit coupling brings. The real moments on uranium, and their order, may be quite different, and in many such metals they vanish.", "The magnetic order is undecided, since the lowest states are too close to rank with confidence."]}, "run_times": {"this_property": ["Our DFT code, r²SCAN single point with Bader charges (14 atoms, 768 k-points, spin-polarised): 4.4 min on 16 vCPUs (AMD EPYC)."]}}